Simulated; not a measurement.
{"formula": "Ag2AuZn", "space_group": "P4/mmm", "property": "optical response and colour of a metal", "method": {"name": "r²SCAN", "program": "dft", "known_error": "In our tests on 21 metals, its reflectance near 633 nm missed the measured one by 4 percentage points in the median, but by 19 to 28 in copper, TiN and AuAl₂, and in an earlier test by 38 in VN."}, "notes": ["The spectrum is that of independent particles, without local fields or spin–orbit coupling. The free electrons' damping isn't calculated, but taken as 0.1 eV. The transitions between bands are smeared by 0.1 eV, and their lifetimes, which would smooth peaks and dips, are left out.", "A reflectance is a flat surface's at normal incidence, and the colour is that of its mirror reflection in daylight. They and ε are means over polarisations. The film is free-standing and has that mean ε, and the sunlight is AM1.5G. The sphere is far smaller than the wavelength, and a value for a range is a mean over photon energy.", "r²SCAN puts the filled d bands of Ag and Au too high, so any transitions from them begin too low, in a true metal by some tenths of an eV.", "The lowest plasmon is taken as the first energy at which ε₁ rises through zero with an ε₂ under 2, or under 5 if that zero is sharp."], "caution": "The crystal's structure or ground state is in some doubt; see the notes after the results.", "values": {"unscreened_plasma_energy_of_free_electrons_eV": 8.51, "polarisation_of_plasmon_and_onset": "none, as they are those of the mean ε", "lowest_plasmon_eV": null, "interband_onset_eV": null, "reflectance_percent": {"450 nm": 69, "550 nm": 73, "633 nm": 84, "650 nm": 85}, "permittivity_at_633_nm": {"ε1": -15, "ε2": 6.2}, "interband_ε2": {"0.5 eV": 30, "0.75 eV": 39, "1 eV": 19, "1.25 eV": 12, "1.5 eV": 6.0, "2 eV": 5.4, "3 eV": 4.8, "5 eV": 4.3}, "plasmonic_quality_−ε1/ε2_at_633_nm": 2.5, "colour_CIELAB": {"L*": 89, "a*": 4, "b*": 5, "C*": 7}, "sunlight_absorbed_by_an_opaque_piece_percent": 17, "daylight_through_a_10_nm_film_percent": 40, "width_of_hyperbolic_range_eV": 0.0, "absorption_of_a_small_sphere_in_water_um2_per_um3": {"400 to 700 nm": 25, "700 to 1350 nm": 1.2}, "mean_interband_ε2_from_800_to_2500_nm": 20}, "structure": {"cell": {"a": 3.964, "c": 4.205}, "sites": [["Ag", "2e", 0, 0.5, 0.5], ["Au", "1a", 0, 0, 0], ["Zn", "1c", 0.5, 0.5, 0]], "relaxed_in": "r²SCAN", "starting_structure": "a calculated one from the Alexandria database"}, "ground_state": {"method": "r²SCAN", "program": "dft", "energy_above_hull_meV_per_atom": 33, "magnetic_order": "none"}, "notes_on_the_results": {"notes": ["The mean ε₁ first rises through zero at 7.09 eV, but with an ε₂ of 2.8 that is too damped to count as a plasmon. With such a loss a zero counts only if its width is under a fifth of its energy, and this one's width is more than that energy. The mean ε has no plasmon up to 23 eV.", "Up to 8 eV, the mean ε₂ of the transitions between bands has a local peak of 7.1 at 2.3 eV. It is already over 1 at 0.3 eV, the lowest energy that is looked at, so no onset is given.", "At 633 nm, depending on the polarisation, it reflects 86% across c and 80% along c, a contrast of 6 points.", "Between 0.5 and 5 eV, a small sphere of it in water absorbs with its most prominent peak at 3.79 eV, where its cross-section for each volume is 92 μm² per μm³ and ε is −2.7 + 4.0i for the polarisation that absorbs most. The sphere's plasmon needs ε₁ near −3.5 and a small ε₂.", "From 7.01 eV to 7.13 eV, ε₁ is negative for one polarisation and positive for another. But to count as hyperbolic it has to be larger in size than ε₂ in both, and no such range is 0.05 eV wide. Within that stretch it comes nearest at 7.07 eV, where ε is −0.05 + 2.8i across c and 0.05 + 2.8i along c.", "The remaining notes are on the crystal's structure and ground state.", "The crystal's relaxation began in space group Pmmm with 4 atoms in the primitive cell, and ended within 0.03 Å of the higher symmetry of space group P4/mmm.", "Another structure of this formula, one from Alexandria in space group I4/mmm, lies 22 meV per atom below the crystal."]}, "run_times": {"this_property": ["r²SCAN single point with independent-particle optics (4 atoms, 864 k-points, 57 bands, k·p interpolation between the k-points): 70 s on 4 vCPUs (Intel Xeon)."]}}